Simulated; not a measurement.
{"formula": "USi3", "space_group": "Pm-3m", "property": "Raman spectrum", "method": {"name": "harmonic modes at Γ, from force constants by displacements in r²SCAN", "program": "The DFT code, with our own scripts for the modes and their symmetries", "known_error": "In our tests on 8 metals, half of 23 measured Raman lines were met within 2.1%, but three were 13 to 15% off."}, "notes": ["The magnetic order has less symmetry than the atoms, and the modes are averaged over its domains, so any splitting that it causes is left out.", "Scattering by magnons is left out.", "The k-points can move a metal's low modes far: in our tests a denser mesh raised one by half in one metal, and made a large imaginary one real in another.", "The vibrations are calculated without spin–orbit coupling, which can shift them with such heavy atoms.", "The remaining notes are on the crystal's structure and ground state.", "A partly filled 5f shell has several states in r²SCAN, and a calculation can end in one that is up to 0.1 eV per atom above the lowest, with another gap and another ranking of the magnetic orders. In our tests, r²SCAN's volumes for metals with moments on uranium ran from 4% too small to 7% too large.", "DFT can miss strong correlation in the 5f bands of uranium, so the real states at the Fermi level may be quite different."], "caution": "The crystal's structure or ground state is in some doubt; see the notes after the results.", "structure": {"cell": {"a": 4.026}, "sites": [["U", "1a", 0, 0, 0], ["Si", "3c", 0, 0.5, 0.5]], "relaxed_in": "r²SCAN", "starting_structure": "a measured one from the Crystallography Open Database"}, "values": {"lines_allowed_by_symmetry": 0, "strongest_line_cm-1": null, "strongest_line_percent_of_area": null, "strongest_line_efficiency_1e-9_per_cm_per_sr": 0, "total_efficiency_1e-9_per_cm_per_sr": 0, "lines": [], "optical_modes_by_where_symmetry_allows_them": {"infrared": "2T1u", "neither Raman nor infrared": "T2u"}}, "ground_state": {"method": "r²SCAN", "program": "dft", "energy_above_hull_meV_per_atom": 13, "magnetic_order": "antiferromagnetic"}, "repeats": [{"of": "the Raman spectrum", "report": ["Where the record gives no value, any figure that this repeat has for it isn't a value either.", "The lines weren't repeated. The electrons settled in another magnetic state."]}], "notes_on_the_results": {"notes": ["There is no first-order Raman line. Weaker scattering by pairs of phonons isn't calculated.", "A separate calculation of its harmonic spectrum, by frozen waves, found no imaginary mode at its own wavevectors.", "The remaining notes are on the crystal's structure and ground state.", "The ground state's moments on uranium are the spins alone, without the orbital moments that spin–orbit coupling brings. The real moments on uranium, and their order, may be quite different, and in many such metals they vanish.", "Only some starts reach its moments, and DFT often gives such a metal moments that the real one lacks, so this one's may not be real.", "In its magnetic order, a distortion strains the crystal by up to 0.7%, which is averaged out in the structure that is given.", "Spin–orbit coupling takes the ground state's density of states at the Fermi level from 0.46 to 0.72 per eV per atom. So large a change may come from a sharp peak, and is then unreliable.", "Spin–orbit coupling takes the ground state's largest spin moment from 1.10 to 0.72 μB."]}, "run_times": {"this_property": ["r²SCAN finite-difference Γ-point phonons with their ground state (8 atoms, 648 k-points, spin-polarised): 3.9 min on 16 vCPUs (Intel Xeon)."]}}